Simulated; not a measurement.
{"formula": "HfS3", "space_group": "Cmcm", "property": "barrier to an atom's migration", "of": {"atom": "S", "mechanism": "interstitial", "path": "the easiest"}, "method": {"name": "a search for hops in the learned potential PET-MAD, which gave no path to be calculated in r²SCAN+rVV10", "program": "UPET 0.3.1 and ASE 3.30", "known_error": "For insulators' own interstitials we have compared only four barriers with measurements, and plain r²SCAN was 0.2 to 0.4 eV too low for F in three fluorites, and 0.06 for Ag in AgBr."}, "notes": ["Within one search, any second potential only recalculates the energies, with no atom moved, and its figures aren't given here.", "The values leave out spin–orbit coupling.", "The remaining notes are on the crystal's structure and ground state.", "The gap in r²SCAN+rVV10 is typically 20 to 30% too narrow, by our tests."], "caution": "The crystal's structure or ground state is in some doubt; see the notes after the results.", "structure": {"cell": {"a": 5.1, "b": 18.193, "c": 3.596}, "sites": [["Hf", "4c", 0, 0.1742, 0.25], ["S", "4c", 0, 0.7239, 0.25], ["S", "8g", 0.2042, 0.9111, 0.25]], "relaxed_in": "r²SCAN+rVV10", "starting_structure": "a calculated one from the Alexandria database"}, "values": {"barrier_eV": null}, "ground_state": {"method": "r²SCAN+rVV10", "program": "dft", "energy_above_hull_meV_per_atom": 8, "magnetic_order": "none"}, "notes_on_the_results": {"notes": ["No barrier is given, since in the learned potential PET-MAD the atoms round the interstitial rearrange too far for it to be followed from site to site, which can be a sign that the crystal itself is unstable. That rests on structures that the potential relaxed and DFT didn't.", "The remaining notes are on the crystal's structure and ground state.", "The crystal lies 8 meV per atom above another structure of this formula, one from the Materials Project in space group P2_1/m."]}, "run_times": {"this_property": ["The learned potential PET-MAD, relaxations and nudged elastic bands for an interstitial's hops, unfinished (65 atoms): 2.4 min on 16 vCPUs (Intel Xeon)."]}}